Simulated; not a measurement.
{"formula": "CsKSn2O3", "space_group": "R-3m", "property": "Mössbauer parameters", "of": {"nucleus": "119Sn"}, "method": {"name": "r²SCAN+rVV10", "program": "dft", "known_error": "In our tests its isomer shifts missed 27 measured ones by 0.12 mm/s on average, and its splittings were typically a quarter off, and too large for tin(II)."}, "notes": ["The parameters are for atoms at rest. Velocities are for the γ ray of 23.87 keV. The splitting has the sign of eQVzz, for the excited level's tabulated quadrupole moment Q of −132 mb (Stone, IAEA, INDC(NDS)-0833, 2021).", "The isomer shift is against CaSnO₃ or SnO₂, from the density at the nucleus by a straight line that is fitted to the measured shifts of 27 sites. How well it ranks similar crystals hasn't been tested.", "Spin–orbit coupling is left out, which can move the gradients at and beside Sn. In our tests it moved some heavy elements' by next to nothing, and Bi's in Bi₂Se₃ by over half.", "The remaining notes are on the crystal's structure and ground state.", "The gap in r²SCAN+rVV10 is typically 20 to 30% too narrow, by our tests."], "structure": {"cell": {"a": 6.036, "c": 15.685}, "sites": [["Cs", "3a", 0, 0, 0], ["K", "3b", 0, 0, 0.5], ["Sn", "6c", 0, 0, 0.2342], ["O", "9d", 0.5, 0, 0.5]], "relaxed_in": "r²SCAN+rVV10", "starting_structure": "a calculated one, made by putting other elements into a structure from the Materials Project or the Crystallography Open Database and relaxing it with the learned potential PET-OMat"}, "values": {"sites": {"Sn": {"isomer_shift_mm_per_s": 2.11, "quadrupole_splitting_mm_per_s": 1.81, "Vzz_1e21_V_per_m2": -21.8, "asymmetry": 0, "Vzz_axis": "along c"}}}, "ground_state": {"method": "r²SCAN+rVV10", "program": "dft", "energy_above_hull_meV_per_atom": 21, "magnetic_order": "none"}, "notes_on_the_results": {"notes": ["By Löwdin's projections, Sn's valence shell holds 1.38 s and 1.71 p electrons, of which the p orbital along the axis of Vzz holds 0.79 electrons, and the two across it 0.46 each on average. These counts move charge from anions to cations, so they compare only between sites with like neighbours, and to about 0.03 electron. In our tests such counts followed large changes of a gradient, but not always those of about 10%. In a few test crystals an s electron was worth about +3.6 mm/s of shift, and a p electron −0.4."]}, "run_times": {"this_property": ["r²SCAN+rVV10 single point with electric field gradients (7 atoms, 6×6×6 k-mesh): 7 s on 4 vCPUs (AMD EPYC).", "r²SCAN+rVV10 single point (7 atoms, 6×6×6 k-mesh): 22 s on 4 vCPUs (Intel Xeon).", "Together these used 1.9 vCPU-minutes."]}}